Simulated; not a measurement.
{"formula": "YScSe3", "space_group": "C2/m", "property": "point defect", "of": {"defect": "Sc on Y's site"}, "method": {"name": "HSE06 supercell at one k-point, with the atoms held where r²SCAN+rVV10 left them after a search in PBEsol, and corrected for its size", "program": "VASP 6.6.1, with our DFT code for the band gap and the permittivities, and pydefect 0.10.1 for the correction"}, "notes": ["Charges from +2 to −2 were calculated, in a supercell of 50 atoms whose images lie 11.0 Å apart. There, at one mean-value k-point, away from Γ, VASP relaxed 16 defect structures with PBEsol, and then, with r²SCAN+rVV10, the best at each charge that the defect held. A relaxation stops, often at its first step in the second functional, once it is predicted to gain under 4 meV more in the first or 8 meV in the second, and that gain is counted. One that runs out of steps may have up to 50 meV left. The size correction (after Kumagai and Oba) uses a static permittivity of 18 to 26 by axis.", "VASP then ran HSE06 on one of the defect's structures and on the perfect cell, with the atoms held. Those are the states that were stable in r²SCAN or might become so, with any other spin that lay lowest in PBEsol but that neither of the two could hold, and the hybrid hasn't tested any other charge. The valence-band top is the perfect cell's highest level, moved by r²SCAN's step from its k-point to the true top, and the gap of 1.4 eV is HSE06's by our DFT code.", "Where Sc has a partly filled d or f shell, its levels are less sure, since its structures and spins come from semilocal functionals, and a hybrid too can misplace such a shell.", "An electron that might trap itself beside it wasn't sought. Only the nearest neighbours are listed, so longer bonds may be left out."], "caution": "The crystal's structure or ground state is in some doubt; see the notes after the results.", "structure": {"cell": {"a": 6.822, "b": 12.063, "c": 6.68, "beta": 109.79}, "sites": [["Y", "4g", 0, 0.3318, 0], ["Sc", "2a", 0, 0, 0], ["Sc", "2d", 0, 0.5, 0.5], ["Se", "4i", 0.25, 0, 0.743], ["Se", "8j", 0.244, 0.156, 0.2535]], "relaxed_in": "r²SCAN+rVV10", "starting_structure": "a calculated one from the Alexandria database"}, "values": {"host_band_gap_eV": 1.44, "stable_charges": [0], "transition_levels": []}, "ground_state": {"method": "r²SCAN+rVV10", "program": "our DFT code", "energy_above_hull_meV_per_atom": 25, "magnetic_order": "none"}, "notes_on_the_results": {"notes": ["The defect is neutral at every Fermi level, with no level found in the gap. No positive state was found to be stable in the gap. No negative state was found to be stable in the gap.", "Counting from the valence-band top, the study from r²SCAN+rVV10's energies, in the same gap, has no level in the gap.", "At a charge of 0, it has 6 Se at 2.69 to 2.82 Å, where Y had 6 Se at 2.82 to 2.87 Å.", "The remaining notes are on the crystal's structure and ground state.", "At its size, the gap in r²SCAN+rVV10 is typically 20 to 40% too narrow, by our tests, and can be under half the real one."], "on_the_method": {"known_error": "This sort of defect wasn't checked systematically, but donors' levels deeper than 0.1 eV were 0.3 eV from measured ones on average, and anion vacancies' 0.5 eV."}}, "run_times": {"this_property": ["Our DFT code, r²SCAN single point, 2 runs (10 atoms): 8 s (36 k-points) and 21 s (180 k-points) on 4 vCPUs (AMD EPYC).", "Our DFT code, r²SCAN single point with band energies, 3 runs (10 atoms): from 12 s (80 k-points, bands at 4 k-points) to 25 s (36 k-points, bands at 68 k-points) on 4 vCPUs (AMD EPYC), summing to 50 s.", "Our DFT code, HSE06 single point (10 atoms, 4×4×4 k-mesh): 78 s on 16 vCPUs (AMD EPYC).", "Our DFT code, r²SCAN DFPT Γ-point phonons, permittivity and Born charges with their ground state (10 atoms, 4×4×4 k-mesh, further k-points of its own for the field's response): 65 s on 16 vCPUs (AMD EPYC).", "pydefect, finite-size charge corrections, 17 runs: 2 to 4 s each on 4 vCPUs, summing to 45 s.", "Its runs, timed or not, include those on the perfect crystal, and the semilocal search for the defect's structures."]}}